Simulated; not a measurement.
{"formula": "CaF2", "space_group": "Fm-3m", "property": "orbital make-up of the electronic states", "method": {"name": "r²SCAN, with Löwdin's projections of the states", "program": "our DFT code", "known_error": "In our tests on 61 crystals, our DFT code and VASP agreed within 0.05 eV on a centre and 1 point on a share nine times in ten, but another choice of orbitals often changes a share by 10 to 60% of itself, and typically moves a centre by 0.1 eV, or by 0.3 for an early metal's d and 0.7 for a metal's p."}, "notes": ["Our DFT code projects the states on free atoms' orbitals, made orthogonal by Löwdin's method, and our own script averages over energy, so counts and shares are approximate.", "A shell's centre is the mean energy of the middle 80% of its filled states, over all its element's atoms, and its marks are the means around their 10% and 90% points. Its count includes its share of the bonds, so a formally empty shell has one too.", "What a shell has below the lowest energy that is counted, as in the 2s bands of N, O and F, is left out, so its count can be short.", "Energies are from the valence-band top, and states are counted down to −12 eV. A shell may have gaps between its marks, so its centre is a mean and needn't be a level. Weight in a distant band can pull a mark far out, and the centre too.", "The shares of the highest filled and the lowest empty state are means over any states that are degenerate with them. Those within 0.3 eV can differ, since a flatter band nearby can outweigh that state.", "The empty d shell of Ca is projected on for the shares, and not for the counts.", "The d shell of Ca is wide enough to take in part of the neighbours' states, so its weight in the filled states can be too high.", "The remaining notes are on the crystal's structure and ground state.", "The gap of a halide in r²SCAN is typically 25 to 35% too narrow, by our tests."], "caution": "Some of these results are doubtful; see the notes after them.", "values": {"filled_shells": {"F 2p": {"electrons_per_atom": 5.8, "centre_eV": -1.16, "lower_mark_eV": -2.1, "upper_mark_eV": -0.3}}, "shares_within_0.3_eV_of_the_valence_band_top_percent": {"F 2p": 98, "Ca 3d": 1, "the rest": 1}, "shares_within_0.3_eV_of_the_conduction_band_bottom_percent": {"F 2p": 1, "the rest": 99}, "shares_of_the_highest_filled_state_percent": {"F 2p": 100}, "shares_of_the_lowest_empty_state_percent": {"the rest": 100}}, "structure": {"cell": {"a": 5.439}, "sites": [["Ca", "4a", 0, 0, 0], ["F", "8c", 0.25, 0.25, 0.25]], "relaxed_in": "r²SCAN", "starting_structure": "a measured one from the Crystallography Open Database"}, "ground_state": {"method": "r²SCAN", "program": "our DFT code", "energy_above_hull_meV_per_atom": 0, "magnetic_order": "none"}, "notes_on_the_results": {"notes": ["The rest of the states lies in shells that aren't named, such as most elements' outer s, or in no orbital, as between the atoms. At the conduction-band bottom it is so large that the named shells are a poor description. Most metals' empty p shells aren't projected on, so their neighbours' counts and shares take in part of that weight.", "The remaining notes are on the crystal's structure and ground state.", "Only estimates put some other structures of this formula higher, so one may still be lower. They rest partly on a stored DFT result in our DFT code's r²SCAN+rVV10, shifted by a fit to the scale of our DFT code's r²SCAN, and partly on a structure that a learned potential relaxed, and DFT didn't."]}, "run_times": {"this_property": ["Our DFT code, r²SCAN single point with density of states, 2 runs (3 atoms, 8×8×8 k-mesh, 18×18×18 k-mesh for the density of states): 2 to 3 s each on 4 vCPUs (AMD EPYC).", "Of these, the runs added for the analysis of the shells used 8 vCPU-seconds.", "Of these, the runs added for the analysis of the band edges used 12 vCPU-seconds."]}}